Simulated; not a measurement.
{"formula": "Na3SiS3", "space_group": "P2_1/c", "property": "refractive index and optical absorption", "method": {"name": "r²SCAN by independent particles, moved to HSE06's gap, without excitons, local fields, phonons or spin–orbit coupling", "program": "dft", "known_error": "In our tests on 54 crystals with direct gaps over 1.2 eV, it missed the refractive index measured below the gap by 3% on average, while Abbe numbers were about a quarter too high, and absorption near the edge was often only half the measured."}, "notes": ["The onsets share the error of HSE06's gap. In our tests on 150 semiconductors to which it gave 1 to 4 eV, HSE06 missed the measured gap by 0.3 eV on average, and was up to about 1 eV too narrow in ionic ones.", "The remaining notes are on the crystal's structure and ground state.", "The gap in r²SCAN is typically 20 to 30% too narrow, by our tests."], "values": {"refractive_index_at_long_wavelengths": 2.01, "electronic_permittivity": 4.05, "refractive_index_at_589_nm": 2.09, "refractive_index_at_589_nm_by_polarisation": {"at 48° from a": 2.03, "at 20° from c": 2.11, "along b": 2.12}, "birefringence_at_long_wavelengths": 0.078, "birefringence_at_589_nm": 0.084, "abbe_number": 19, "onset_of_direct_absorption_at_1_per_μm_eV": 4.35, "onset_above_band_gap_eV": 0.41, "onset_of_direct_absorption_at_10_per_μm_eV": 4.49, "direct_absorption_at_589_nm_per_μm": 0, "efficiency_of_an_ideal_solar_cell_0.5_μm_thick_by_direct_absorption_percent": 0.0}, "structure": {"cell": {"a": 7.939, "b": 11.151, "c": 7.761, "beta": 118.13}, "sites": [["Na", "4e", 0.0006, 0.1692, 0.0169], ["Na", "4e", 0.2277, 0.5628, 0.222], ["Na", "4e", 0.4657, 0.2217, 0.7656], ["Si", "4e", 0.3413, 0.5088, 0.8778], ["S", "4e", 0.1714, 0.1172, 0.434], ["S", "4e", 0.2529, 0.6887, 0.8866], ["S", "4e", 0.3344, 0.028, 0.1056]], "relaxed_in": "r²SCAN", "starting_structure": "a guess, made by putting other elements into another crystal's structure, and relaxing or resizing it with learned potentials"}, "ground_state": {"method": "r²SCAN", "program": "dft", "energy_above_hull_meV_per_atom": 0, "magnetic_order": "none"}, "notes_on_the_results": {"notes": ["Every transition is moved up by 0.38 eV, which makes the least direct gap 4.08 eV, as in HSE06. The band gap in HSE06 is 3.95 eV, and without phonons nothing is absorbed between the two.", "The transition across r²SCAN's least direct gap, at Γ, is forbidden or nearly so: its Kane energy 2|p|²/m is under 0.01 eV. The first transition at that point whose mean Kane energy is 1 eV or more lies 0.29 eV higher.", "The polarisations' onsets lie close together: their spread, from where one reaches 1 per μm to where all do, is 0.06 eV.", "Up to 11 eV, the mean ε₂, smoothed by 0.1 eV, has peaks of 6.2 at 6.4 eV and 8.0 at 7.9 eV."]}, "run_times": {"this_property": ["HSE06 single point with band energies (28 atoms, 12 k-points, bands at 7 k-points): 32 s on 32 vCPUs (Intel Xeon).", "r²SCAN single point with independent-particle optics (28 atoms, 32 k-points, 212 bands, k·p interpolation between the k-points): 62 s on 16 vCPUs (Intel Xeon).", "r²SCAN single point with independent-particle optics (28 atoms, 32 k-points, 1 k-point for the optics, 59 empty bands): 19 s on 16 vCPUs (Intel Xeon).", "Together these used 39 vCPU-minutes."]}}